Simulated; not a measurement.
{"subject": "Diffusion of Ti in place of Si, with one Si vacancy, along the (112)[1-10] symmetric tilt boundary of MoSi2 (C11b)", "series": ["Vacancies, alone or with a guest, diffusing along the (112)[1-10] symmetric tilt boundary of MoSi2 (C11b), in which the moving element changes", "Diffusion of Ti in place of Si, with one Si vacancy, along grain boundaries of MoSi2 (C11b), in which the boundary changes"], "method": "Plane-wave PAW r²SCAN, at a cutoff of 450 eV, with no spin–orbit coupling, zero-point energy, tunnelling or entropy. The periodic cell has 168 sites and one defect, 9.1 Å from its images. Its size is fixed, as are the atoms at its second boundary, 14.1 Å away. The perfect crystal's cell has 81 sites, and meshes that are about as dense. A learned potential proposed the defect's forms and the hops between them, some of several atoms at once, within about 4.5 Å of the boundary. An optimiser of ours then relaxed on r²SCAN's forces the forms that might be lowest, and the forms and saddles of the lowest routes, aiming at 0.03 eV/Å, on 5 k-points and with a Gaussian smearing of 0.25 eV. Those runs had no spin. Hops in which atoms pass from site to site in a ring round the cell, or that take an antisite about half its width from the rest of the defect, were left out. Each relaxed hop was traced from end to end, in steps that move no atom by more than about 1 Å, so a short one may have no points but its ends and its top. No frequencies were calculated. Each energy is a single point on 24 k-points, with a search for lower electronic states, extrapolated from a smearing of 0.15 eV. There the program solves a few k-points and interpolates to the rest, and the search's trials take a coarser mesh. The other methods are such single points on r²SCAN's deciding structures, on 24 k-points, scaled to their own volume of MoSi2: PBEsol (330 eV, lengths × 0.9978) and RPBE (330 eV, lengths × 1.0101). Lengths, charges and moments are r²SCAN's. A route is a chain of hops that carries Ti on without end, at least partly along the named direction, and its migration barrier is its highest point over that defect's lowest form. A guest and its vacancy or extra atom travel together, within about half the cell's width, so routes on which they part are left out. Of the host's atoms only Si was sent from site to site, so forms and routes with antisites weren't sought, though any that turned up count. They could raise or lower the barrier. Each migration barrier counts from the lowest state in its own cell, so where the boundary binds the mover it can have a higher one than the crystal and still carry more.", "known_errors": "In random cases without a gap, a second search, twice as hard and on another potential, changed the easiest direction's value by 0.03 eV on average (2% of the mean value), and by over 0.1 eV in 4 of 32, and the other direction's by 0.02 eV on average (1% of the mean value), and by over 0.1 eV in 3 of 32. In tests, mostly of metals' grain boundaries, a new search in a cell of about twice the area changed the easiest direction's value by 0.15 eV on average (8% of the mean value), and by over 0.1 eV in 7 of 12, and the other direction's by 0.13 eV on average (6% of the mean value), and by over 0.1 eV in 3 of 11. One ordered boundary or interface at 0 K isn't a real one, which is more disordered and has many routes. In MoSi2 and WSi2 a defect's energy can converge slowly with the cell's size. So a weak binding's sign may differ at a lower coverage. For Si sites at this twin the two cells' errors mostly cancel, so the perfect crystal's usual cell is kept. ", "lab_check": "Too few measurements could be compared to pass or fail our migration barriers in conducting compounds. The mean error of r²SCAN was 1.56 eV for 3 loosely measured activation energies of guests in films of TiN (205% of their size, with all of ours too high). Such measurements disagree widely, and a film may have open gaps between its grains.", "clean_boundary": {"method": "r²SCAN", "crystal": "C11b", "disorientation_deg": 60.05, "energy_J_m2": 1.623, "excess_volume_A": 0.39, "work_of_separation_J_m2": 3.45, "roomiest_hole_radius_A": 2.3, "roomiest_hole_radius_in_the_bulk_A": 1.73, "repeat_in_coincidence_cells": 1, "found_by": "A search of 1,605 trials on interatomic potentials, ranked by the learned PET-MAD, varied the grains' slide, the boundary's number of atoms and its repeat, at the crystal's composition. r²SCAN relaxed the lowest candidates, and this is the lowest of those that ended soundly, or the simplest that ties with it."}, "in_the_perfect_crystal": [{"defect": "Ti in place of Si, with one Si vacancy", "searched": {"PET-MAD": {"starts": 42, "forms": 11, "paths": 26}, "r²SCAN": {"forms": 2, "paths": 2, "further_tops_looked_at": 1}}, "forms": [{"form": "A", "Ti": {"neighbours_A": {"Mo": [2.48, 2.57, 2.81, 2.81, 3.22], "Si": [2.59, 2.59, 2.75, 2.75, 2.82, 2.96]}, "next_atom_beyond_those_A": 3.61, "Voronoi_volume_A3": 16.1, "from_the_nearest_Si_site_A": 0.62, "Bader_charge_e": 1.31}, "emptiest_Si_site_before_it_was_emptied": {"neighbours_A": {"Si": [2.58, 2.63, 2.63, 2.63, 2.63, 3.2, 3.2, 3.2, 3.2], "Mo": [2.6, 2.6, 2.6, 2.6, 2.62]}, "next_atom_beyond_those_A": 4.11, "Voronoi_volume_A3": 13.4}, "nearest_atom_to_that_site_now_A": 2.01, "Ti_to_that_A": 2.01, "over_the_lowest_form_eV": {"r²SCAN": 0.0}}, {"form": "B", "Ti": {"neighbours_A": {"Si": [2.62, 2.62, 2.62, 2.67, 2.67, 3.17, 3.17, 3.28], "Mo": [2.63, 2.65, 2.65, 2.69, 2.69]}, "next_atom_beyond_those_A": 4.04, "Voronoi_volume_A3": 14.1, "from_the_nearest_Si_site_A": 0.06, "Bader_charge_e": 1.27}, "emptiest_Si_site_before_it_was_emptied": {"neighbours_A": {"Si": [2.58, 2.63, 2.63, 2.63, 2.63, 3.2, 3.2, 3.2, 3.2], "Mo": [2.6, 2.6, 2.6, 2.6, 2.62]}, "next_atom_beyond_those_A": 4.11, "Voronoi_volume_A3": 13.4}, "nearest_atom_to_that_site_now_A": 2.48, "Ti_to_that_A": 3.16, "over_the_lowest_form_eV": {"r²SCAN": 0.77}}], "main_hops": [{"hop": 1, "between_forms": ["A", "A"], "atoms_that_move_A": [["Ti", 1.4]], "Ti_at_the_top": {"neighbours_A": {"Mo": [2.46, 2.46], "Si": [2.6, 2.61, 2.61, 2.61]}, "next_atom_beyond_those_A": 3.2, "Voronoi_volume_A3": 16.7, "Bader_charge_e": 1.3}, "top_over_its_two_ends_eV": {"r²SCAN": [0.23, 0.23]}, "top_over_the_lowest_form_eV": {"r²SCAN": 0.23}}, {"hop": 2, "between_forms": ["A", "B"], "atoms_that_move_A": [["Si", 2.45]], "Si_at_the_top": {"neighbours_A": {"Mo": [2.37, 2.44, 2.83], "Si": [2.44, 2.52, 2.81], "Ti": [2.68]}, "next_atom_beyond_those_A": 3.13, "Voronoi_volume_A3": 16.3, "Bader_charge_e": -0.08}, "top_over_its_two_ends_eV": {"r²SCAN": [1.11, 0.34]}, "top_over_the_lowest_form_eV": {"r²SCAN": 1.11}}], "lowest_route_in_any_direction": {"hops_in_a_repeat": 10, "repeat_A": 4.53, "highest_hop": 2, "migration_barrier_eV": {"r²SCAN": 1.11, "PBEsol": 1.11, "RPBE": 1.05}}}], "at_the_boundary": [{"defect": "Ti in place of Si, with one Si vacancy", "searched": {"PET-MAD": {"starts": 96, "forms": 79, "paths": 190}, "r²SCAN": {"forms": 25, "paths": 20, "further_tops_looked_at": 14}}, "forms": [{"form": "A", "Ti": {"height_A": 0.0, "neighbours_A": {"Si": [2.71, 2.71, 2.71, 2.71, 3.07, 3.36, 3.36], "Mo": [2.79, 2.79, 2.9, 2.9]}, "next_atom_beyond_those_A": 3.4, "Voronoi_volume_A3": 17.9, "from_the_nearest_Si_site_A": 1.2, "Bader_charge_e": 1.35}, "emptiest_Si_site_before_it_was_emptied": {"height_A": 1.13, "neighbours_A": {"Si": [2.26, 2.43, 2.61, 2.61, 2.98, 2.98], "Mo": [2.44, 2.56, 2.73, 2.73]}, "next_atom_beyond_those_A": 3.59, "Voronoi_volume_A3": 13.9}, "nearest_atom_to_that_site_now_A": 1.31, "Ti_to_that_A": 5.05, "host_atoms_well_off_their_sites": 2, "over_the_lowest_form_eV": {"r²SCAN": 0.0}}, {"form": "B", "Ti": {"height_A": 0.01, "neighbours_A": {"Si": [2.6, 2.69, 2.69, 2.7, 2.7], "Mo": [2.72, 2.74, 2.94, 2.95]}, "next_atom_beyond_those_A": 3.34, "Voronoi_volume_A3": 17.2, "from_the_nearest_Si_site_A": 1.29, "Bader_charge_e": 1.34}, "emptiest_Si_site_before_it_was_emptied": {"height_A": 1.13, "neighbours_A": {"Si": [2.26, 2.43, 2.61, 2.61, 2.98, 2.98], "Mo": [2.44, 2.56, 2.73, 2.73]}, "next_atom_beyond_those_A": 3.59, "Voronoi_volume_A3": 13.9}, "nearest_atom_to_that_site_now_A": 1.68, "Ti_to_that_A": 4.03, "host_atoms_well_off_their_sites": 1, "over_the_lowest_form_eV": {"r²SCAN": 0.58}}, {"form": "C", "Ti": {"height_A": 0.01, "neighbours_A": {"Si": [2.57, 2.68, 2.68, 2.69, 2.69], "Mo": [2.7, 2.71, 2.94, 2.94]}, "next_atom_beyond_those_A": 3.42, "Voronoi_volume_A3": 17.0, "from_the_nearest_Si_site_A": 1.35, "Bader_charge_e": 1.34}, "emptiest_Si_site_before_it_was_emptied": {"height_A": 1.13, "neighbours_A": {"Si": [2.26, 2.43, 2.61, 2.61, 2.98, 2.98], "Mo": [2.44, 2.56, 2.73, 2.73]}, "next_atom_beyond_those_A": 3.59, "Voronoi_volume_A3": 13.9}, "nearest_atom_to_that_site_now_A": 1.88, "Ti_to_that_A": 4.73, "host_atoms_well_off_their_sites": 1, "over_the_lowest_form_eV": {"r²SCAN": 0.85}}, {"form": "D", "Ti": {"height_A": 0.0, "neighbours_A": {"Si": [2.54, 2.66, 2.69, 2.69, 2.72], "Mo": [2.72, 2.74, 2.97, 2.98]}, "next_atom_beyond_those_A": 3.45, "Voronoi_volume_A3": 17.3, "from_the_nearest_Si_site_A": 1.34, "Bader_charge_e": 1.33}, "emptiest_Si_site_before_it_was_emptied": {"height_A": 2.75, "neighbours_A": {"Si": [2.59, 2.65, 2.65, 2.67, 2.73, 2.98, 2.98, 3.23, 3.23], "Mo": [2.59, 2.59, 2.63, 2.63, 2.75]}, "next_atom_beyond_those_A": 4.11, "Voronoi_volume_A3": 13.7}, "nearest_atom_to_that_site_now_A": 2.49, "Ti_to_that_A": 3.97, "host_atoms_well_off_their_sites": 1, "over_the_lowest_form_eV": {"r²SCAN": 1.81}}, {"form": "E", "Ti": {"height_A": 1.12, "neighbours_A": {"Mo": [2.4, 2.61], "Si": [2.48, 2.59, 2.62, 2.65, 2.88]}, "next_atom_beyond_those_A": 3.19, "Voronoi_volume_A3": 16.4, "from_the_nearest_Si_site_A": 1.21, "Bader_charge_e": 1.2}, "emptiest_Si_site_before_it_was_emptied": {"height_A": 1.13, "neighbours_A": {"Si": [2.26, 2.43, 2.61, 2.61, 2.98, 2.98], "Mo": [2.44, 2.56, 2.73, 2.73]}, "next_atom_beyond_those_A": 3.59, "Voronoi_volume_A3": 13.9}, "nearest_atom_to_that_site_now_A": 1.66, "Ti_to_that_A": 3.61, "host_atoms_well_off_their_sites": 1, "over_the_lowest_form_eV": {"r²SCAN": 1.91}}, {"form": "F", "Ti": {"height_A": 1.26, "neighbours_A": {"Si": [2.4, 2.42, 2.68, 2.68, 2.84, 2.84], "Mo": [2.43, 2.62, 2.82, 2.83]}, "next_atom_beyond_those_A": 3.71, "Voronoi_volume_A3": 14.4, "from_the_nearest_Si_site_A": 0.16, "Bader_charge_e": 1.16}, "emptiest_Si_site_before_it_was_emptied": {"height_A": 1.13, "neighbours_A": {"Si": [2.26, 2.43, 2.61, 2.61, 2.98, 2.98], "Mo": [2.44, 2.56, 2.73, 2.73]}, "next_atom_beyond_those_A": 3.59, "Voronoi_volume_A3": 13.9}, "nearest_atom_to_that_site_now_A": 1.79, "Ti_to_that_A": 4.42, "over_the_lowest_form_eV": {"r²SCAN": 2.01}}, {"form": "G", "Ti": {"height_A": 0.02, "neighbours_A": {"Si": [2.56, 2.67, 2.67, 2.67, 2.67], "Mo": [2.68, 2.71, 3.03, 3.03]}, "next_atom_beyond_those_A": 3.44, "Voronoi_volume_A3": 17.3, "from_the_nearest_Si_site_A": 1.37, "Bader_charge_e": 1.32}, "emptiest_Si_site_before_it_was_emptied": {"height_A": 3.56, "neighbours_A": {"Si": [2.43, 2.55, 2.56, 2.65, 2.65], "Mo": [2.53, 2.59, 2.59, 2.63, 2.64]}, "next_atom_beyond_those_A": 3.13, "Voronoi_volume_A3": 13.0}, "nearest_atom_to_that_site_now_A": 2.42, "Ti_to_that_A": 3.66, "host_atoms_well_off_their_sites": 1, "over_the_lowest_form_eV": {"r²SCAN": 2.12}}, {"form": "H", "Ti": {"height_A": 0.33, "neighbours_A": {"Si": [2.46], "Mo": [2.58, 2.6, 2.6]}, "next_atom_beyond_those_A": 2.94, "Voronoi_volume_A3": 17.2, "from_the_nearest_Si_site_A": 0.88, "Bader_charge_e": 1.22}, "emptiest_Si_site_before_it_was_emptied": {"height_A": 1.13, "neighbours_A": {"Si": [2.26, 2.43, 2.61, 2.61, 2.98, 2.98], "Mo": [2.44, 2.56, 2.73, 2.73]}, "next_atom_beyond_those_A": 3.59, "Voronoi_volume_A3": 13.9}, "nearest_atom_to_that_site_now_A": 1.5, "Ti_to_that_A": 1.5, "host_atoms_well_off_their_sites": 2, "over_the_lowest_form_eV": {"r²SCAN": 2.57}}], "main_hops": [{"hop": 1, "between_forms": ["C", "E"], "atoms_that_move_A": [["Si", 1.84], ["Si", 1.55], ["Ti", 1.51]], "Ti_at_the_top": {"height_A": 1.01, "neighbours_A": {"Mo": [2.4, 2.7], "Si": [2.48, 2.65, 2.66, 2.73, 2.73]}, "next_atom_beyond_those_A": 3.13, "Voronoi_volume_A3": 16.9, "Bader_charge_e": 1.26}, "top_over_its_two_ends_eV": {"r²SCAN": [1.67, 0.61]}, "top_over_the_lowest_form_eV": {"r²SCAN": 2.52}}, {"hop": 2, "between_forms": ["D", "G"], "atoms_that_move_A": [["Si", 2.58]], "Si_at_the_top": {"height_A": 2.93, "neighbours_A": {"Mo": [2.38, 2.4], "Si": [2.55, 2.61, 2.79]}, "next_atom_beyond_those_A": 3.1, "Voronoi_volume_A3": 17.9, "Bader_charge_e": 0.02}, "top_over_its_two_ends_eV": {"r²SCAN": [0.76, 0.45]}, "top_over_the_lowest_form_eV": {"r²SCAN": 2.57}}, {"hop": 3, "between_forms": ["H", "B"], "atoms_that_move_A": [["Ti", 3.54], ["Si", 2.28], ["Si", 2.17]], "Ti_at_the_top": {"height_A": 0.0, "neighbours_A": {"Mo": [2.46, 2.46, 2.48, 2.59], "Si": [2.56]}, "next_atom_beyond_those_A": 3.18, "Voronoi_volume_A3": 16.8, "Bader_charge_e": 1.1}, "top_over_its_two_ends_eV": {"r²SCAN": [0.63, 2.62]}, "top_over_the_lowest_form_eV": {"r²SCAN": 3.2}}, {"hop": 4, "between_forms": ["H", "F"], "atoms_that_move_A": [["Si", 2.39], ["Ti", 0.96]], "Ti_at_the_top": {"height_A": 1.31, "neighbours_A": {"Si": [2.29, 2.41, 2.62, 2.64], "Mo": [2.32, 2.66, 2.74]}, "next_atom_beyond_those_A": 2.92, "Voronoi_volume_A3": 14.1, "Bader_charge_e": 1.04}, "top_over_its_two_ends_eV": {"r²SCAN": [1.05, 1.62]}, "top_over_the_lowest_form_eV": {"r²SCAN": 3.63}}], "lowest_route_along_[1-10]": {"hops_in_a_repeat": 12, "repeat_A": {"[1-10]": 4.53, "[11-1]": 0.0}, "highest_hop": 2, "migration_barrier_eV": {"r²SCAN": 2.57, "PBEsol": 2.69, "RPBE": 2.39}}, "lowest_route_along_[11-1]": {"hops_in_a_repeat": 10, "repeat_A": {"[1-10]": 0.0, "[11-1]": 4.52}, "highest_hop": 4, "migration_barrier_eV": {"r²SCAN": 3.63, "PBEsol": 3.51, "RPBE": 3.43}}}], "result": {"in the perfect crystal": {"migration_barrier_eV": {"r²SCAN": 1.11, "PBEsol": 1.11, "RPBE": 1.05}}, "along [1-10]": {"migration_barrier_eV": {"r²SCAN": 2.57, "PBEsol": 2.69, "RPBE": 2.39}}, "along [11-1]": {"migration_barrier_eV": {"r²SCAN": 3.63, "PBEsol": 3.51, "RPBE": 3.43}}, "segregation_energy_eV_negative_if_bound": {"r²SCAN": -2.48, "PBEsol": -2.67, "RPBE": -2.37}, "easiest_top_over_the_lowest_state_in_the_perfect_crystal_eV": {"r²SCAN": 0.09, "PBEsol": 0.02, "RPBE": 0.03}, "easiest_direction_less_the_perfect_crystal_eV": {"r²SCAN": 1.46, "PBEsol": 1.57, "RPBE": 1.35}, "agreement": "The methods agree on the sign. In r²SCAN, PBEsol and RPBE the migration barrier is higher along the boundary. They span 0.22 eV, or 14% of the largest.", "with_the_segregation_energy_counted": {"about": "That difference plus the segregation energy is the change in the activation energy of the flux that this defect carries, while it's dilute and in equilibrium with the perfect crystal. A strongly bound one soon fills its sites, and then gains less. Another defect may carry more.", "easiest_direction_less_the_perfect_crystal_eV": {"r²SCAN": -1.02, "PBEsol": -1.09, "RPBE": -1.02}, "agreement": "The methods agree on the sign. In r²SCAN, PBEsol and RPBE that flux has a lower activation energy along the boundary. They span 0.07 eV, or 6% of the largest."}, "log10_rates": {"about": "The common logarithm of (kT/h) exp(−E/kT), per second, with that migration barrier as E. The prefactor is assumed, and entropies and correlation are left out, so it may be off by a few powers of ten. It's for a defect that is already there.", "at_100_C": {"easiest direction": {"r²SCAN": -21.8, "PBEsol": -23.4, "RPBE": -19.4, "spread": 4.0}, "perfect crystal": {"r²SCAN": -2.1, "PBEsol": -2.1, "RPBE": -1.3, "spread": 0.8}}, "at_400_C": {"easiest direction": {"r²SCAN": -6.1, "PBEsol": -7.0, "RPBE": -4.7, "spread": 2.3}, "perfect crystal": {"r²SCAN": 4.8, "PBEsol": 4.8, "RPBE": 5.3, "spread": 0.5}}}}, "structures": {"of": "Ti in place of Si, with one Si vacancy, at the boundary, relaxed in r²SCAN", "cell_A": [[9.056, 0.0, 0.0], [4.528, 9.0347, 0.0], [0.0, 0.0, 28.2001]], "boundary_at_z_A": 14.1, "symbols": "Mo Mo Mo Mo Si Si Si Si Si Si Si Si Si Si Si Si Si Si Si Si Mo Mo Mo Mo Mo Mo Mo Mo Mo Mo Mo Mo Mo Mo Mo Mo Mo Mo Mo Mo Mo Mo Mo Mo Mo Mo Mo Mo Mo Mo Mo Mo Mo Mo Mo Mo Mo Mo Mo Mo Mo Mo Mo Mo Mo Mo Mo Mo Mo Mo Mo Mo Si Si Si Si Si Si Si Si Si Si Si Si Si Si Si Si Si Si Si Si Si Si Si Si Si Si Si Si Si Si Si Si Si Si Si Si Si Si Si Si Si Si Si Si Si Si Si Si Si Si Si Si Si Si Si Si Si Si Si Si Si Si Si Si Si Si Si Si Si Si Si Si Si Si Si Si Si Si Si Si Si Si Si Si Si Si Si Si Si Si Si Si Si Si Ti", "lowest_form_A": [[1.13, 0.52, 0.0], [5.66, 0.52, 0.0], [5.66, 5.03, 0.0], [10.19, 5.03, 0.0], [3.4, 4.01, 1.13], [1.13, 2.73, 1.34], [1.13, 2.73, 26.86], [3.4, 4.01, 27.07], [7.92, 4.01, 1.13], [5.66, 2.73, 1.34], [5.66, 2.73, 26.86], [7.92, 4.01, 27.07], [7.92, 8.53, 1.13], [5.66, 7.25, 1.34], [5.66, 7.25, 26.86], [7.92, 8.53, 27.07], [12.45, 8.53, 1.13], [10.19, 7.25, 1.34], [10.19, 7.25, 26.86], [12.45, 8.53, 27.07], [3.4, 1.69, 2.21], [1.13, 2.82, 4.1], [3.4, 3.95, 6.1], [1.13, 0.56, 8.04], [3.4, 1.68, 10.02], [1.13, 2.81, 11.9], [3.23, 3.87, 14.1], [1.13, 2.81, 16.3], [3.4, 1.68, 18.18], [1.13, 0.56, 20.16], [3.4, 3.95, 22.1], [1.13, 2.82, 24.1], [3.4, 1.69, 25.99], [7.92, 1.69, 2.21], [5.66, 2.82, 4.1], [7.92, 3.95, 6.1], [5.66, 0.56, 8.03], [7.92, 1.68, 10.02], [5.66, 2.78, 11.95], [8.08, 3.87, 14.1], [5.66, 2.78, 16.25], [7.92, 1.68, 18.18], [5.66, 0.56, 20.17], [7.92, 3.95, 22.1], [5.66, 2.82, 24.1], [7.92, 1.69, 25.99], [7.92, 6.21, 2.21], [5.66, 7.34, 4.1], [7.92, 8.47, 6.1], [5.66, 5.07, 8.06], [7.92, 6.2, 10.03], [5.66, 7.38, 11.87], [8.0, 8.42, 14.1], [5.66, 7.38, 16.33], [7.92, 6.2, 18.17], [5.66, 5.07, 20.14], [7.92, 8.47, 22.1], [5.66, 7.34, 24.1], [7.92, 6.21, 25.99], [12.45, 6.21, 2.21], [10.19, 7.34, 4.1], [12.45, 8.47, 6.1], [10.19, 5.07, 8.02], [12.45, 6.2, 10.03], [10.19, 7.3, 11.89], [12.38, 8.42, 14.1], [10.19, 7.3, 16.31], [12.45, 6.2, 18.17], [10.19, 5.07, 20.18], [12.45, 8.47, 22.1], [10.19, 7.34, 24.1], [12.45, 6.21, 25.99], [1.13, 0.56, 2.76], [3.4, 3.95, 3.57], [3.4, 1.7, 4.76], [1.13, 0.55, 5.44], [1.13, 2.82, 6.73], [3.4, 1.68, 7.42], [3.4, 3.96, 8.73], [1.13, 2.78, 9.37], [1.13, 0.58, 10.75], [3.43, 3.94, 11.42], [3.33, 1.67, 12.71], [5.66, 6.88, 14.1], [3.33, 1.67, 15.49], [3.43, 3.94, 16.78], [1.13, 0.58, 17.45], [1.13, 2.78, 18.83], [3.4, 3.96, 19.47], [3.4, 1.68, 20.78], [1.13, 2.82, 21.47], [1.13, 0.55, 22.76], [3.4, 1.7, 23.44], [3.4, 3.96, 24.63], [1.13, 0.56, 25.44], [5.66, 0.56, 2.76], [7.92, 3.95, 3.57], [7.92, 1.7, 4.76], [5.66, 0.55, 5.43], [5.66, 2.83, 6.73], [7.92, 1.68, 7.42], [7.92, 3.96, 8.73], [5.66, 2.83, 9.42], [5.66, 0.56, 10.58], [7.89, 3.94, 11.42], [7.99, 1.67, 12.72], [5.66, 0.45, 12.97], [5.66, 0.45, 15.23], [7.99, 1.67, 15.49], [7.89, 3.94, 16.78], [5.66, 0.56, 17.62], [5.66, 2.83, 18.78], [7.92, 3.96, 19.47], [7.92, 1.68, 20.78], [5.66, 2.83, 21.47], [5.66, 0.55, 22.77], [7.92, 1.7, 23.44], [7.92, 3.96, 24.63], [5.66, 0.56, 25.44], [5.66, 5.08, 2.76], [7.92, 8.47, 3.57], [7.92, 6.21, 4.76], [5.66, 5.07, 5.44], [5.66, 7.34, 6.72], [7.92, 6.2, 7.42], [7.92, 8.48, 8.73], [5.66, 7.31, 9.34], [5.66, 5.11, 10.77], [7.91, 8.46, 11.39], [7.94, 6.2, 12.74], [5.66, 4.35, 14.1], [7.94, 6.2, 15.46], [7.91, 8.46, 16.81], [5.66, 5.11, 17.43], [5.66, 7.31, 18.86], [7.92, 8.48, 19.47], [7.92, 6.2, 20.78], [5.66, 7.34, 21.48], [5.66, 5.07, 22.76], [7.92, 6.21, 23.44], [7.92, 8.47, 24.63], [5.66, 5.08, 25.44], [10.19, 5.08, 2.76], [12.45, 8.47, 3.57], [12.45, 6.21, 4.76], [10.19, 5.07, 5.43], [10.19, 7.34, 6.73], [12.45, 6.2, 7.42], [12.46, 8.48, 8.73], [10.19, 7.32, 9.38], [10.19, 5.04, 10.56], [12.46, 8.46, 11.39], [12.44, 6.2, 12.74], [10.19, 4.99, 12.96], [10.19, 4.99, 15.24], [12.44, 6.2, 15.46], [12.46, 8.46, 16.81], [10.19, 5.04, 17.65], [10.19, 7.32, 18.82], [12.46, 8.48, 19.47], [12.45, 6.2, 20.78], [10.19, 7.34, 21.47], [10.19, 5.07, 22.77], [12.45, 6.22, 23.44], [12.45, 8.47, 24.63], [10.19, 5.08, 25.44], [1.13, 0.91, 14.1]], "top_of_the_easiest_route_A": [[1.13, 0.52, 0.0], [5.66, 0.52, 0.0], [5.66, 5.03, 0.0], [10.19, 5.03, 0.0], [3.4, 4.01, 1.13], [1.13, 2.73, 1.34], [1.13, 2.73, 26.86], [3.4, 4.01, 27.07], [7.92, 4.01, 1.13], [5.66, 2.73, 1.34], [5.66, 2.73, 26.86], [7.92, 4.01, 27.07], [7.92, 8.53, 1.13], [5.66, 7.25, 1.34], [5.66, 7.25, 26.86], [7.92, 8.53, 27.07], [12.45, 8.53, 1.13], [10.19, 7.25, 1.34], [10.19, 7.25, 26.86], [12.45, 8.53, 27.07], [3.4, 1.69, 2.19], [1.13, 2.82, 4.08], [3.4, 3.96, 6.07], [1.13, 0.56, 7.96], [3.45, 1.74, 9.94], [1.14, 2.82, 11.89], [3.36, 3.96, 14.12], [1.13, 2.82, 16.31], [3.39, 1.67, 18.21], [1.13, 0.55, 20.18], [3.4, 3.94, 22.12], [1.13, 2.81, 24.11], [3.4, 1.69, 26.0], [7.92, 1.69, 2.19], [5.66, 2.82, 4.08], [7.92, 3.96, 6.07], [5.66, 0.55, 7.99], [7.86, 1.7, 9.98], [5.66, 2.77, 11.89], [7.96, 3.96, 14.11], [5.66, 2.78, 16.33], [7.92, 1.67, 18.21], [5.66, 0.54, 20.2], [7.92, 3.94, 22.12], [5.66, 2.81, 24.12], [7.92, 1.69, 26.0], [7.92, 6.21, 2.19], [5.66, 7.34, 4.08], [7.93, 8.46, 6.08], [5.65, 5.08, 8.0], [7.92, 6.17, 9.98], [5.62, 7.19, 11.89], [8.04, 8.45, 14.15], [5.66, 7.26, 16.36], [7.92, 6.19, 18.21], [5.66, 5.06, 20.2], [7.92, 8.46, 22.12], [5.66, 7.33, 24.11], [7.92, 6.21, 26.0], [12.45, 6.21, 2.19], [10.19, 7.34, 4.08], [12.44, 8.47, 6.08], [10.18, 5.07, 8.0], [12.45, 6.19, 9.98], [10.24, 7.26, 11.91], [12.35, 8.46, 14.13], [10.19, 7.3, 16.32], [12.45, 6.19, 18.21], [10.19, 5.06, 20.2], [12.45, 8.46, 22.12], [10.19, 7.33, 24.11], [12.45, 6.21, 26.0], [1.13, 0.56, 2.75], [3.39, 3.96, 3.55], [3.4, 1.7, 4.74], [1.13, 0.56, 5.43], [1.13, 2.83, 6.72], [3.39, 1.68, 7.38], [3.38, 3.96, 8.67], [1.11, 2.7, 9.37], [2.56, -0.12, 11.17], [3.4, 3.93, 11.32], [1.14, -1.32, 14.12], [3.37, 1.7, 15.5], [3.4, 3.93, 16.85], [1.13, 0.56, 17.49], [1.13, 2.77, 18.86], [3.4, 3.95, 19.51], [3.4, 1.67, 20.81], [1.13, 2.82, 21.5], [1.13, 0.54, 22.78], [3.4, 1.69, 23.46], [3.4, 3.95, 24.65], [1.13, 0.55, 25.46], [5.66, 0.56, 2.75], [7.92, 3.96, 3.55], [7.92, 1.7, 4.74], [5.66, 0.55, 5.41], [5.66, 2.83, 6.7], [7.93, 1.68, 7.39], [7.93, 3.96, 8.7], [5.68, 2.8, 9.35], [5.63, 0.51, 10.53], [7.92, 3.93, 11.34], [7.98, 1.68, 12.64], [5.62, 0.44, 12.92], [5.67, 0.47, 15.24], [7.95, 1.71, 15.48], [7.92, 3.93, 16.85], [5.66, 0.52, 17.66], [5.66, 2.79, 18.85], [7.92, 3.95, 19.51], [7.92, 1.67, 20.81], [5.66, 2.82, 21.5], [5.66, 0.54, 22.79], [7.92, 1.69, 23.46], [7.92, 3.95, 24.65], [5.66, 0.55, 25.46], [5.66, 5.08, 2.75], [7.92, 8.48, 3.56], [7.92, 6.22, 4.74], [5.66, 5.07, 5.41], [5.66, 7.34, 6.7], [7.92, 6.21, 7.4], [7.91, 8.49, 8.73], [5.66, 7.38, 9.35], [5.65, 5.05, 10.55], [7.92, 10.77, 12.7], [8.0, 6.3, 12.68], [5.68, 4.94, 12.96], [5.66, 4.96, 15.23], [7.97, 6.24, 15.45], [7.92, 8.46, 16.84], [5.66, 5.06, 17.64], [5.66, 7.32, 18.92], [7.92, 8.47, 19.5], [7.92, 6.19, 20.81], [5.66, 7.34, 21.51], [5.66, 5.06, 22.79], [7.92, 6.21, 23.46], [7.92, 8.47, 24.65], [5.66, 5.07, 25.46], [10.19, 5.08, 2.75], [12.45, 8.48, 3.56], [12.45, 6.22, 4.74], [10.18, 5.07, 5.41], [10.19, 7.34, 6.71], [12.45, 6.21, 7.4], [12.49, 8.5, 8.73], [10.16, 7.32, 9.37], [10.18, 5.03, 10.53], [12.53, 8.48, 11.31], [12.38, 6.24, 12.74], [10.19, 4.96, 12.94], [10.18, 4.99, 15.22], [12.4, 6.24, 15.46], [12.46, 8.46, 16.85], [10.19, 5.05, 17.66], [10.19, 7.31, 18.85], [12.46, 8.47, 19.5], [12.45, 6.19, 20.81], [10.19, 7.33, 21.5], [10.19, 5.06, 22.79], [12.45, 6.21, 23.46], [12.45, 8.47, 24.65], [10.19, 5.07, 25.46], [1.14, 1.25, 14.09]]}, "run_times": ["search for forms and paths on the learned potential PET-MAD, 5 runs (167 atoms): 37 to 1,141 s each on 16 vCPUs (AMD EPYC, AMD EPYC 9755, Intel Xeon).", "force constants on the learned potential PET-MAD, from which DFT's optimiser starts, 19 runs (167 atoms): 39 to 290 s each on 8 vCPUs (AMD EPYC, AMD EPYC 9755, Intel Xeon).", "r²SCAN relaxations of forms, paths and saddles in the DFT code, 24 runs (167 atoms): 17 to 160 s each on one H100.", "search for forms and paths on the learned potential PET-MAD, 27 runs (80 to 167 atoms): 2 to 1,271 s each on 8 vCPUs (AMD EPYC, AMD EPYC 9755, Intel Xeon).", "r²SCAN single point, with a search for lower electronic states, in the DFT code, 12 runs (167 atoms): 46 to 64 s each on one H100.", "PBEsol stresses of the perfect crystal, for its lattice, in the DFT code (3 atoms): 20 s on 16 vCPUs (AMD EPYC).", "PBEsol single point, with a search for lower electronic states, in the DFT code, 5 runs (167 to 168 atoms): 24 to 44 s each on one H100.", "RPBE stresses of the perfect crystal, for its lattice, in the DFT code (3 atoms): 19 s on 16 vCPUs (AMD EPYC).", "RPBE single point, with a search for lower electronic states, in the DFT code, 5 runs (167 to 168 atoms): 22 to 32 s each on one H100.", "r²SCAN single point, with a search for lower electronic states, in the DFT code (168 atoms): 41 s on one H200.", "r²SCAN relaxations of forms, paths and saddles in the DFT code, 3 runs (80 atoms): 220 to 320 s each on 8 vCPUs (AMD EPYC 9755).", "r²SCAN single point, with a search for lower electronic states, in the DFT code, 5 runs (80 to 81 atoms): 231 to 427 s each on 8 vCPUs (AMD EPYC, AMD EPYC 9755).", "PBEsol single point, with a search for lower electronic states, in the DFT code, 3 runs (80 to 81 atoms): 123 to 135 s each on 8 vCPUs (AMD EPYC, AMD EPYC 9755).", "RPBE single point, with a search for lower electronic states, in the DFT code, 3 runs (80 to 81 atoms): 134 to 150 s each on 8 vCPUs (AMD EPYC, AMD EPYC 9755, Intel Xeon)."]}